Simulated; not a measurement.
{"formula": "Cs3Cd2MnF9", "space_group": "P-3m1", "property": "refractive index and optical absorption", "method": {"name": "r²SCAN+U by independent particles, moved to HSE06's gap, without excitons, local fields, phonons or spin–orbit coupling", "program": "dft", "known_error": "We have no test on magnets, and in our tests on 54 other crystals with direct gaps over 1.2 eV, it missed the refractive index measured below the gap by 3% on average."}, "notes": ["In a magnet one shift for all transitions is crude, and those within an ion's own shell, which colour many such crystals, are missing.", "The onsets share the error of HSE06's gap. We have no test on such magnets, and in our tests on 44 magnetic insulators of 3d metals HSE06 missed the measured gap by 0.7 eV on average.", "The remaining notes are on the crystal's structure and ground state.", "In our tests on five chlorides and bromides, the gap in r²SCAN with a U was up to 1.5 eV too narrow. We have tested no fluoride, whose gap may be several eV too narrow.", "r²SCAN+U can choose the wrong magnetic order, or give one to a crystal that really has none."], "values": {"refractive_index_at_long_wavelengths": 1.58, "electronic_permittivity": 2.5, "refractive_index_at_589_nm": 1.59, "refractive_index_at_589_nm_by_polarisation": {"across c": 1.6, "along c": 1.59}, "birefringence_at_long_wavelengths": 0.0, "birefringence_at_589_nm": 0.0, "abbe_number": 63, "onset_of_direct_absorption_at_1_per_μm_eV": 4.9, "onset_above_band_gap_eV": 0.93, "onset_of_direct_absorption_at_10_per_μm_eV": 7.2, "direct_absorption_at_589_nm_per_μm": 0, "efficiency_of_an_ideal_solar_cell_0.5_μm_thick_by_direct_absorption_percent": 0.0}, "structure": {"cell": {"a": 6.256, "c": 7.666}, "sites": [["Cs", "1a", 0, 0, 0], ["Cs", "2d", "1/3", "2/3", 0.3322], ["Cd", "2d", "1/3", "2/3", 0.8266], ["Mn", "1b", 0, 0, 0.5], ["F", "3e", 0.5, 0, 0], ["F", "6i", 0.1619, 0.8381, 0.6604]], "relaxed_in": "r²SCAN+U (U = 1.7 eV on Mn)", "starting_structure": "a calculated one from the Alexandria database"}, "ground_state": {"method": "r²SCAN+U", "program": "dft", "energy_above_hull_meV_per_atom": 0, "magnetic_order": "antiferromagnetic"}, "notes_on_the_results": {"notes": ["Every transition is moved up by 1.04 eV, which makes the least direct gap 4.05 eV, as in HSE06. The band gap in HSE06 is 3.97 eV, and without phonons nothing is absorbed between the two.", "The transition across r²SCAN+U's least direct gap is forbidden or nearly so: its Kane energy 2|p|²/m is under 0.01 eV. The first transition at that point whose mean Kane energy is 1 eV or more lies 2.75 eV higher.", "Direct absorption that is under 1 per μm, but can still matter in a thick piece, begins at the least direct gap of 4.05 eV.", "Some polarisation reaches 1 per μm at 4.84 eV, and at 5.06 eV all of them do, a spread of 0.22 eV. By axis, it is first reached at 4.87 eV across c and 5.05 eV along c.", "Up to 11 eV, the mean ε₂, smoothed by 0.1 eV, has peaks of 0.42 at 6.3 eV, 1.2 at 9.0 eV and 1.7 at 10.0 eV."]}, "run_times": {"this_property": ["HSE06 single point with band energies (30 atoms, 24 k-points, bands at 4 k-points, spin-polarised): 57 s on 32 vCPUs (AMD EPYC).", "r²SCAN+U single point with independent-particle optics (30 atoms, 72 k-points, 259 bands, k·p interpolation between the k-points, spin-polarised): 3.1 min on 16 vCPUs (Intel Xeon).", "r²SCAN+U single point with independent-particle optics (30 atoms, 72 k-points, 1 k-point for the optics, 61 empty bands, spin-polarised): 83 s on 16 vCPUs (Intel Xeon).", "Together these used 1.7 vCPU-hours."]}}